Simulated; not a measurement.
{"formula": "PrCo2In", "space_group": "Pmma", "property": "surface energy and work function", "of": {"face": "(1 0 1)", "terminations": ["Co, with In at 0.43 Å beneath it as cut", "Pr, with Co at 0.22 Å beneath it as cut"]}, "method": {"name": "r²SCAN on a slab", "program": "our DFT code", "known_error": "In our r²SCAN tests on four faces of Fe and Ni, work functions were 0.25 to 1.0 eV too low, and Fe's mean surface energy matched measurement; other magnets' are untested."}, "notes": ["The slab was started in the crystal's magnetic order, and no other was tried at the face.", "The surface stress is rough: in our test on one face of a metal, it went from 0.8 to 1.9 N/m with the mesh and the thickness.", "The moments are sizes, for each element's outermost atoms, however deep those lie. Each is within a sphere whose radius is about 0.4 of its atom's shortest bond, so a change in that bond at the face changes the value by that alone.", "The cut breaks 16.3 Pr–In (3.29 to 3.44 Å), 13.6 Pr–Co (2.80 to 3.30 Å), 10.8 Co–Co (2.45 to 2.79 Å), 2.7 Co–In (2.80 Å) and 2.7 Pr–Pr (3.96 Å) bonds per nm², for the two new faces together.", "The slab's two sides differ, so its energy and stress are their means, and any pair of numbers is in the order of the terminations.", "The slab is bare and stoichiometric. A learned potential (PET-OMat) chose its cut and starting positions, from which r²SCAN relaxed it, with its middle held. A reconstruction may have been missed, and no other thickness was tried.", "The remaining notes are on the crystal's structure and ground state.", "Pr is calculated as trivalent, with its 4f electrons held in the core, so their moment and levels are left out. Its PAW file is pslibrary's, regenerated with an added f projector that was set by agreement with VASP.", "r²SCAN puts the magnetic metals Cr, Fe and Co too low in energy beside many of their compounds, so one that has been made can seem unstable, most of all where that element is among its competing phases.", "r²SCAN can give a metal moments that are too large, or that the real one lacks, and can choose the wrong order."], "caution": "The crystal's structure or ground state is in some doubt; see the notes after the results.", "structure": {"cell": {"a": 5.172, "b": 4.034, "c": 7.543}, "sites": [["Pr", "2e", 0.25, 0, 0.3015], ["Co", "2b", 0, 0.5, 0], ["Co", "2e", 0.25, 0, 0.9304], ["In", "2f", 0.25, 0.5, 0.6714]], "relaxed_in": "r²SCAN", "starting_structure": "a calculated one from the Materials Project", "slab": {"atoms": 24, "thickness_A": 12.8, "surface_cell": {"a": 4.03, "b": 9.15, "gamma": 90.0}}}, "values": {"mean_surface_energy_J_per_m2": 1.27, "work_function_eV": [4.11, 2.8], "mean_tensile_surface_stress_averaged_over_directions_N_per_m": 1.4, "outer_atoms_move_out_from_slab_middle_A": [{"Co": -0.42}, {"Pr": 0.06}], "moment_within_spheres_of_topmost_atoms_μB": [{"Co": 1.87}, {"Co": 1.64}], "their_moment_within_spheres_in_the_crystal_μB": [{"Co": 1.86}, {"Co": 2.03}]}, "ground_state": {"method": "r²SCAN", "program": "our DFT code", "energy_above_hull_meV_per_atom": 89, "magnetic_order_without_4f_moments": "ferromagnetic", "kind_of_order_is_decided_in_this_method": false}, "notes_on_the_results": {"notes": ["The remaining notes are on the crystal's structure and ground state.", "The magnetic order is undecided, since the lowest states are too close to rank with confidence."]}, "run_times": {"this_property": ["The learned potential PET-OMat, first guess at the structure, which DFT may not use (8 atoms): 11 s on 4 vCPUs (AMD EPYC).", "The learned potential PET-OMat, screening and relaxations of candidate slabs, 3 runs (at most 96 atoms): from 46 s (1 face) to 4.5 min (14 faces) on 16 vCPUs, summing to 6.1 min.", "Our DFT code, r²SCAN relaxation in a fixed cell, 4 runs (spin-polarised, cell with vacuum): from 18 s (16 atoms, 63 k-points, 4 steps) to 5.0 min (24 atoms, 36 k-points, 6 steps) on 16 vCPUs, summing to 13 min.", "Our DFT code, r²SCAN single point, 8 runs (spin-polarised): from 26 s (16 atoms, 154 k-points, cell with vacuum) to 2.1 min (24 atoms, 84 k-points, cell with vacuum) on 16 vCPUs, summing to 9.2 min.", "Together these used 7.5 vCPU-hours.", "These runs were for 4 cuts of its faces together."]}}